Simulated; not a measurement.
{"formula": "RbNbBr3Cl3", "space_group": "R3m", "property": "orbital make-up of the electronic states", "method": {"name": "r²SCAN+rVV10, with Löwdin's projections of the states", "program": "our DFT code", "known_error": "In our tests on 61 crystals, our DFT code and VASP agreed within 0.05 eV on a centre and 1 point on a share nine times in ten, but another choice of orbitals often changes a share by 10 to 60% of itself, and typically moves a centre by 0.1 eV, or by 0.3 for an early metal's d and 0.7 for a metal's p."}, "notes": ["Our DFT code projects the states on free atoms' orbitals, made orthogonal by Löwdin's method, and our own script averages over energy, so counts and shares are approximate.", "A shell's centre is the mean energy of the middle 80% of its filled states, over all its element's atoms, and its marks are the means around their 10% and 90% points. Its count includes its share of the bonds, so a formally empty shell has one too.", "Energies are from the valence-band top, and states are counted down to −17 eV. A shell may have gaps between its marks, so its centre is a mean and needn't be a level. Weight in a distant band can pull a mark far out, and the centre too.", "The shares of the highest filled and the lowest empty state are means over any states that are degenerate with them. Those within 0.3 eV can differ, since a flatter band nearby can outweigh that state.", "The rest of the states lies in shells that aren't named, such as most elements' outer s, or in no orbital, as between the atoms. Most metals' empty p shells aren't projected on, so their neighbours' counts and shares take in part of that weight.", "These states are calculated without spin–orbit coupling, which would split Br 4p and Rb 4p.", "The remaining notes are on the crystal's structure and ground state.", "The gap of a halide in r²SCAN+rVV10 is typically 25 to 35% too narrow, by our tests."], "structure": {"cell": {"a": 7.269, "c": 17.283}, "sites": [["Rb", "3a", 0, 0, 0], ["Nb", "3a", 0, 0, 0.2528], ["Br", "9b", 0.1633, 0.8367, 0.3374], ["Cl", "9b", 0.1792, 0.8208, 0.8409]], "relaxed_in": "r²SCAN+rVV10", "starting_structure": "a calculated one, made by putting other elements into a structure from the Materials Project or the Crystallography Open Database and relaxing it with the learned potential PET-OMat"}, "values": {"filled_shells": {"Rb 4p": {"electrons_per_atom": 6.0, "centre_eV": -9.32, "lower_mark_eV": -9.4, "upper_mark_eV": -9.3}, "Nb 4d": {"electrons_per_atom": 3.5, "centre_eV": null, "lower_mark_eV": null, "upper_mark_eV": -2.4}, "Br 4p": {"electrons_per_atom": 5.3, "centre_eV": -1.49, "lower_mark_eV": -3.3, "upper_mark_eV": -0.3}, "Cl 3p": {"electrons_per_atom": 5.4, "centre_eV": -2.25, "lower_mark_eV": -3.7, "upper_mark_eV": -0.8}}, "shares_within_0.3_eV_of_the_valence_band_top_percent": {"Br 4p": 86, "Cl 3p": 13, "Nb 4d": 1}, "shares_within_0.3_eV_of_the_conduction_band_bottom_percent": {"Nb 4d": 68, "Br 4p": 14, "Cl 3p": 14, "the rest": 4}, "shares_of_the_highest_filled_state_percent": {"Br 4p": 87, "Cl 3p": 12}, "shares_of_the_lowest_empty_state_percent": {"Nb 4d": 70, "Cl 3p": 13, "Br 4p": 11, "the rest": 6}}, "ground_state": {"method": "r²SCAN+rVV10", "program": "our DFT code", "energy_above_hull_meV_per_atom": 33, "magnetic_order": "none"}, "notes_on_the_results": {"notes": ["Part of Nb 4d lies far down, among the s bands, which pull its lower mark down to −10.4 eV, and can pull its centre too, which comes out at −3.61 eV, so neither is given as a value.", "The highest energy at which Rb 4p holds most of the states is −9.27 eV, and the next band begins 5.00 eV above that."]}, "run_times": {"this_property": ["Our DFT code, r²SCAN+rVV10 single point with density of states (8 atoms, 5×5×5 k-mesh, 10×10×10 k-mesh for the density of states): 28 s on 16 vCPUs (Intel Xeon)."]}}